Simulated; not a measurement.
{"formula": "La2Zn3Si", "space_group": "Fmmm", "property": "electric field gradients and quadrupole couplings", "method": {"name": "r²SCAN", "program": "dft", "known_error": "In our tests on 74 crystals, none a known magnet or with a U, 83 quadrupole couplings lay typically 10% from the measured ones, but small ones can be far off, and in four salts with nearly degenerate d orbitals Fe's Mössbauer splittings were mostly 1.6 to 3 times too large."}, "notes": ["The gradients are for atoms at rest. Vzz is the tensor's principal value of largest size. A coupling is the size of eQVzz/h, for the isotope's tabulated quadrupole moment Q (Stone, IAEA, INDC(NDS)-0833, 2021). A site's number counts its element's sites in the structure's order.", "The gradients are those of the magnetic state, whose order, uneven filling of the orbitals or slight distortion can give a site a gradient or an asymmetry that the structure's symmetry forbids. Where it makes a site's atoms differ, the largest is given. An NQR line leaves out the hyperfine field of that order, which would split it."], "caution": "Some of these results are doubtful; see the notes after them.", "values": {"sites": {"La1": {"Vzz_1e21_V_per_m2": 3.99, "asymmetry": 0.73, "Vzz_axis": "along c", "isotope": "139La", "quadrupole_coupling_size_MHz": 19.9, "highest_NQR_line_MHz": 4.02}, "La2": {"Vzz_1e21_V_per_m2": -2.33, "asymmetry": 0.36, "Vzz_axis": "along a", "isotope": "139La", "quadrupole_coupling_size_MHz": 11.6, "highest_NQR_line_MHz": 2.46}, "Zn1": {"Vzz_1e21_V_per_m2": 10.4, "asymmetry": 0.09, "isotope": "67Zn", "quadrupole_coupling_size_MHz": 30.7, "highest_NQR_line_MHz": 9.21}, "Zn2": {"Vzz_1e21_V_per_m2": 7.64, "asymmetry": 0.17, "isotope": "67Zn", "quadrupole_coupling_size_MHz": 22.5, "highest_NQR_line_MHz": 6.72}, "Si": {"Vzz_1e21_V_per_m2": -0.72, "asymmetry": 0.29}}}, "structure": {"cell": {"a": 8.11, "b": 8.834, "c": 15.235}, "sites": [["La", "8f", 0.25, 0.25, 0.25], ["La", "8g", 0.2436, 0, 0], ["Zn", "8i", 0, 0, 0.1689], ["Zn", "16m", 0, 0.2452, 0.4163], ["Si", "8i", 0, 0, 0.3338]], "relaxed_in": "r²SCAN", "starting_structure": "a calculated one from the Alexandria database"}, "ground_state": {"method": "r²SCAN", "program": "dft", "energy_above_hull_meV_per_atom": 26, "magnetic_order": "ferromagnetic"}, "notes_on_the_results": {"notes": ["At Zn1, Zn2 and Si, a coarser mesh of k-points may change the gradient by up to a quarter, or by 0.04 × 10²¹ V/m² where it is small.", "The remaining notes are on the crystal's structure and ground state.", "DFT often gives a metal weak moments that the real one lacks, so this one's may not be real."]}, "run_times": {"this_property": ["r²SCAN single point with electric field gradients, 2 runs (12 atoms, spin-polarised): 38 s (360 k-points) and 77 s (720 k-points) on 16 vCPUs (AMD EPYC)."]}}